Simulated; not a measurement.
{"formula": "Ba2Sr3Au4", "space_group": "P2_1/c", "property": "orbital make-up of the electronic states", "method": {"name": "r²SCAN, with Löwdin's projections of the states", "program": "our DFT code", "known_error": "In our tests on 61 crystals, our DFT code and VASP agreed within 0.05 eV on a centre and 1 point on a share nine times in ten, but another choice of orbitals often changes a share by 10 to 60% of itself, and typically moves a centre by 0.1 eV, or by 0.3 for an early metal's d and 0.7 for a metal's p."}, "notes": ["Our DFT code projects the states on free atoms' orbitals, made orthogonal by Löwdin's method, and our own script averages over energy, so counts and shares are approximate.", "A shell's centre is the mean energy of the middle 80% of its filled states, over all its element's atoms, and its marks are the means around their 10% and 90% points. Its count includes its share of the bonds, so a formally empty shell has one too.", "Energies are from the Fermi level, and states are counted down to −12 eV, or −17 for Ba 5p. A shell may have gaps between its marks, so its centre is a mean and needn't be a level. Weight in a distant band can pull a mark far out, and the centre too.", "Densities of states are of both spins, and are converged to about 5%, except beside narrow peaks and in dips. Those at the Fermi level are averaged over about 0.1 eV, so beside a steep edge they take in its tail.", "The rest of the states lies in shells that aren't named, such as most elements' outer s, or in no orbital, as between the atoms. Most metals' empty p shells aren't projected on, so their neighbours' counts and shares take in part of that weight.", "The empty d shells of Ba and Sr are projected on for the shares, and not for the counts.", "The d shells of Ba and Sr are wide enough to take in part of the neighbours' states, so their weight at the Fermi level can be too high.", "These states are calculated without spin–orbit coupling, which would split Au 5d and Ba 5p."], "structure": {"cell": {"a": 8.542, "b": 8.539, "c": 8.536, "beta": 108.18}, "sites": [["Ba", "4e", 0.3007, 0.1772, 0.4189], ["Sr", "2a", 0, 0, 0], ["Sr", "4e", 0.2564, 0.6694, 0.2493], ["Au", "4e", 0.0019, 0.1239, 0.6228], ["Au", "4e", 0.4106, 0.5326, 0.6237]], "relaxed_in": "r²SCAN", "starting_structure": "a calculated one from the Alexandria database"}, "values": {"filled_shells": {"Ba 5p": {"electrons_per_atom": 6.0, "centre_eV": -14.43, "lower_mark_eV": -14.5, "upper_mark_eV": -14.3}, "Au 5d": {"electrons_per_atom": 9.9, "centre_eV": -4.71, "lower_mark_eV": -5.2, "upper_mark_eV": -4.3}}, "states_at_the_fermi_level_per_eV_per_atom": 0.58, "mean_states_per_eV_per_atom_in_ranges_from_the_fermi_level": {"−1.5 to 0 eV": 0.44, "−0.3 to 0 eV": 0.54, "0 to 0.3 eV": 0.65, "0 to 1.5 eV": 1.03}, "shares_at_the_fermi_level_percent": {"Ba 5d": 31, "Sr 4d": 31, "Au 5d": 3, "the rest": 36}, "states_at_the_fermi_level_per_eV_per_atom_of_its_element": {"Ba 5d": 0.8, "Sr 4d": 0.53, "Au 5d": 0.033}}, "ground_state": {"method": "r²SCAN", "program": "our DFT code", "energy_above_hull_meV_per_atom": 0, "magnetic_order": "none"}, "notes_on_the_results": {"notes": ["Within 1.5 eV of the Fermi level the density of states, per eV and atom and averaged over about 0.1 eV, is highest (1.54) at +0.80 eV. It stays above half of that from +0.23 to +1.33 eV. Within 1.5 eV of the Fermi level it is lowest (0.13) at the lower end of that range."]}, "run_times": {"this_property": ["Our DFT code, r²SCAN single point with density of states, 2 runs (18 atoms, 100 k-points, 8×8×8 k-mesh for the density of states): 89 s to 2.2 min each on 16 vCPUs (AMD EPYC).", "Of these, the runs added for the analysis of the shells (methods run: r²SCAN) used 36 vCPU-minutes.", "Of these, the runs added for the analysis of the Fermi level (methods run: r²SCAN) used 24 vCPU-minutes.", "A calculation may also rest on runs that weren't added for it."]}}